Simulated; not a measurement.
{"formula": "PtIrO4", "space_group": "Cmmm", "property": "plasma frequency and Fermi velocity", "method": {"name": "r²SCAN", "program": "The DFT code and BoltzTraP2 26.3.1", "known_error": "In our tests on 28 metals, its plasma frequencies missed the measured ones by 13% in the median and were mostly too high, most of all in the magnets Fe and FeSn, at 1.7 and 2.6 times the measured."}, "notes": ["BoltzTraP2 interpolated the bands from 1792 irreducible k-points. The sums over the Fermi surface are at 300 K, without spin–orbit coupling. The plasma frequency is Drude's, unscreened. All electrons are taken to have one mean free path λ, which isn't calculated. Correlations that make electrons heavier are left out.", "These are the figures of the magnetic order that is given, and can change much with that order.", "The remaining notes are on the crystal's structure and ground state.", "Without a U, r²SCAN can turn an insulating oxide or halide with moments into a metal.", "The magnetic orders were compared without spin–orbit coupling, which is strong on Ir, and can change which is lowest.", "r²SCAN can give a metal moments that are too large, or that the real one lacks, and can choose the wrong order."], "caution": "The crystal's structure or ground state is in some doubt; see the notes after the results.", "values": {"plasma_frequency_eV": 2.08, "rms_fermi_velocity_1e5_m_per_s": 2.4, "resistivity_times_mean_free_path_1e-16_ohm_m2": 30.3, "lowest_plasma_frequency_eV": 1.28, "highest_plasma_frequency_eV": 2.58, "resistivity_times_mean_free_path_along_best_axis_1e-16_ohm_m2": 21.7, "resistivity_times_mean_free_path_along_worst_axis_1e-16_ohm_m2": 64.6}, "structure": {"cell": {"a": 6.379, "b": 6.394, "c": 3.179}, "sites": [["Pt", "2a", 0, 0, 0], ["Ir", "2c", 0.5, 0, 0.5], ["O", "4h", 0.1942, 0, 0.5], ["O", "4i", 0, 0.3106, 0]], "relaxed_in": "r²SCAN", "starting_structure": "a calculated one, made by putting other elements into a structure from the Materials Project or the Crystallography Open Database and relaxing it with the learned potential PET-OMat"}, "ground_state": {"method": "r²SCAN", "program": "dft", "energy_above_hull_meV_per_atom": 29, "magnetic_order": "antiferromagnetic", "kind_of_order_is_decided_in_this_method": false}, "notes_on_the_results": {"notes": ["The plasma frequency is 2.58 eV along a, 2.15 along c and 1.28 along b, with a root mean square of 2.08. On their own k-mesh, these sums have 0.31 states per eV and atom at the Fermi level.", "The resistivity times λ is 21.7 × 10⁻¹⁶ Ω m² along a, 26.9 along c and 64.6 along b, with a harmonic mean of 30.3.", "The remaining notes are on the crystal's structure and ground state.", "The magnetic order is undecided, since the lowest states are too close to rank with confidence.", "Spin–orbit coupling takes the ground state's density of states at the Fermi level from 0.32 to 0.40 per eV per atom."]}, "run_times": {"this_property": ["r²SCAN single point with band energies, 9 runs (12 atoms, 720 k-points, spin-polarised): from 13 s (bands at 99 k-points) to 31 s (bands at 646 k-points) on 16 vCPUs, summing to 3.1 min.", "BoltzTraP2, band interpolation and Boltzmann transport, 4 runs (12 atoms, 12 bands): from 4 s (99 irreducible k-points) to 18 s (1,792 irreducible k-points) on 4 vCPUs (Intel Xeon), summing to 33 s.", "Together these used 52 vCPU-minutes."]}}